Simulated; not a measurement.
{"material": "amorphous Ge₅₅Si₄₅ oxide", "family": "optical oxide films and glasses", "design": {"base": "Si", "second": "Ge", "second_percent": 55, "third": null, "third_percent": 0, "fourth": null, "fourth_percent": 0}, "nominal_atomic_percent": {"Ge": 18.33, "O": 66.67, "Si": 15.0}, "method": "One cell of this glass, which learned potentials quenched from the melt and DFT then relaxed. One cell's values scatter about the glass's. Springs kept the hot anions from pairing. So fast a quench leaves more disorder than a real glass has, and the composition may really crystallise or unmix. VASP then calculated the cells in r²SCAN+rVV10 at one k-point, without spin. A cell counts as relaxed if no force is over 0.15 eV/Å. A learned potential proposes how the ions follow a strain or a field, and directions in which it slides are pinned. That can leave one cell's modulus a fifth too high. The moduli are Voigt's averages, an upper bound. Neighbours are counted within 1.32 times the cation's usual distance to its three nearest anions, and their means are over the cations. The mean bond length averages each kind of bond's median. The formation energy is from the elements' crystals and molecules, whose runs had their own cutoff and k-meshes, with no correction. The electrons' responses are plain r²SCAN's. The spectrum is of independent electrons on a finer mesh, with the empty bands raised by HSE06's shift. Tauc's line is fitted where α is 30,000 to 200,000 per cm, and no gap is given where it ends well below the cells' lowest transitions. The index is at 633 nm, from ε∞ in a finite field, with that spectrum's dispersion.", "check_against_measurements": {"summary": "Against measurements on dense films and bulk glasses of oxides and oxynitrides, this method's mean error, and its root-mean-square error in a change, were: density 1% low and 5% (45 cases); Young's modulus 18% low and 21% (29 cases); index 1% high and 3% (34 cases); dielectric constant κ 3% low and 37% (76 cases); Tauc gap 13% low and 23% (31 cases, and 1 with no value). Over amorphous materials of all sorts, they were 1% high and 2% for 50 bond lengths, and 1% high and 13% for 53 coordination numbers. No formation energy or thermal conductivity was compared.", "properties": {"density": {"bar": "met", "least_change_taken_as_resolved": "12%"}, "Young's modulus": {"bar": "missed, with an error in a change of 21% (23% among films), against a bar of 11% and 64% for predicting no change", "least_change_taken_as_resolved": "26%"}, "refractive index": {"bar": "missed, with an error in a change of 4.1% among films, against a bar of 3.5% and 19% for predicting no change", "least_change_taken_as_resolved": "7%"}, "dielectric constant κ": {"bar": "missed, with an error in a change of 37% (45% among films), against a bar of 15% and 90% for predicting no change", "least_change_taken_as_resolved": "57%"}, "Tauc gap": {"bar": "missed, with an error in a change of 23%, against a bar of 9% and 39% for predicting no change", "least_change_taken_as_resolved": "26%"}, "mean bond length": {"bar": "missed, with an error in a change of 2.7% among films, against a bar of 2% and 22% for predicting no change", "least_change_taken_as_resolved": "4%"}, "mean coordination number": {"bar": "missed, with an error in a change of 13% (15% among films), against a bar of 10% and 69% for predicting no change", "least_change_taken_as_resolved": "17%"}}}, "atoms_in_the_cell": {"Ge": 18, "O": 66, "Si": 15}, "density_g_per_cm3": 2.964, "youngs_modulus_gpa": 51.841, "mean_coordination": 4.0, "mean_bond_length_angstrom": 1.693, "formation_energy_ev_per_atom": -2.281, "static_dielectric_constant": 4.446, "refractive_index": 1.538, "tauc_gap_ev": 5.486, "bulk_modulus_gpa": 31.389, "shear_modulus_gpa": 21.164, "electronic_dielectric_constant": 2.331, "hse06_gap_between_levels_at_gamma_ev": 5.53, "failures": [], "structure_from_the_learned_potential": {"cubic_cell_side_angstrom": 11.672, "positions_angstrom": {"Ge": [[11.559, 9.655, 0.478], [8.82, 5.795, 0.449], [9.777, 2.681, 8.518], [0.165, 6.581, 0.499], [7.699, 8.135, 10.158], [8.505, 10.248, 0.524], [6.858, 9.696, 7.885], [1.073, 9.356, 4.224], [9.262, 1.661, 0.389], [4.063, 9.815, 9.78], [1.271, 5.558, 5.875], [5.095, 2.67, 8.598], [7.472, 1.0, 7.338], [1.738, 2.979, 1.803], [0.281, 8.277, 6.975], [1.478, 8.288, 9.898], [7.147, 1.726, 4.228], [4.208, 11.252, 0.826]], "O": [[8.844, 7.305, 11.201], [6.618, 7.033, 9.224], [0.515, 4.024, 5.638], [5.303, 5.938, 7.026], [4.413, 4.496, 4.763], [3.617, 2.221, 9.372], [7.67, 4.953, 11.144], [11.127, 0.986, 3.024], [8.258, 9.14, 8.818], [0.343, 6.531, 6.981], [1.24, 3.118, 0.096], [11.214, 8.077, 1.146], [6.08, 3.61, 9.689], [3.193, 11.229, 9.245], [10.381, 8.853, 6.502], [8.572, 3.941, 8.769], [1.389, 6.119, 1.652], [6.21, 8.385, 6.94], [1.313, 1.185, 10.0], [9.547, 2.7, 1.763], [8.661, 9.806, 4.782], [0.46, 8.808, 8.598], [0.934, 6.768, 10.595], [10.06, 10.101, 11.393], [1.201, 6.298, 4.307], [4.235, 9.807, 11.531], [3.534, 6.302, 3.067], [6.335, 10.315, 3.564], [5.769, 0.185, 1.419], [8.588, 9.818, 2.215], [4.636, 3.442, 7.12], [9.7, 4.98, 5.875], [11.088, 2.975, 9.655], [8.339, 2.482, 10.845], [5.639, 9.988, 9.103], [0.298, 3.493, 2.655], [5.506, 1.1, 3.971], [3.195, 3.765, 2.378], [8.258, 0.291, 0.588], [1.935, 1.287, 2.237], [3.85, 10.938, 2.567], [7.37, 3.138, 3.262], [7.873, 6.379, 6.943], [7.387, 5.403, 4.533], [1.324, 11.07, 4.062], [7.233, 9.366, 11.37], [8.866, 1.165, 8.397], [10.909, 1.277, 11.591], [8.206, 5.511, 2.065], [5.648, 4.907, 2.516], [1.963, 8.429, 3.034], [7.494, 2.037, 5.921], [3.406, 0.826, 11.592], [1.499, 8.917, 5.874], [8.211, 0.466, 3.621], [6.0, 1.235, 8.245], [11.053, 8.982, 3.957], [10.075, 2.962, 4.348], [10.466, 2.683, 6.944], [3.168, 8.352, 9.4], [1.249, 9.567, 11.065], [9.193, 7.258, 4.749], [0.535, 10.74, 1.635], [2.816, 5.37, 6.625], [7.295, 11.009, 6.856], [10.535, 5.401, 0.472]], "Si": [[4.319, 4.83, 6.358], [7.168, 4.738, 3.067], [7.954, 10.524, 3.535], [10.605, 3.676, 5.696], [0.31, 2.183, 10.769], [7.639, 3.741, 10.105], [2.904, 0.934, 10.041], [10.678, 2.535, 2.922], [8.524, 6.007, 5.515], [0.834, 0.197, 2.733], [5.358, 11.479, 2.984], [2.004, 6.804, 2.999], [6.479, 6.9, 7.567], [4.174, 4.819, 3.175], [9.825, 8.72, 4.98]]}}, "structure_relaxed_by_dft": {"cubic_cell_side_angstrom": 11.598, "positions_angstrom": {"Ge": [[11.507, 9.587, 0.501], [8.806, 5.753, 0.442], [9.702, 2.671, 8.462], [0.2, 6.512, 0.491], [7.687, 8.068, 10.075], [8.446, 10.167, 0.53], [6.83, 9.631, 7.81], [1.083, 9.328, 4.209], [9.162, 1.651, 0.368], [4.068, 9.743, 9.712], [1.257, 5.53, 5.823], [5.023, 2.653, 8.561], [7.417, 1.007, 7.303], [1.73, 2.995, 1.777], [0.282, 8.219, 6.95], [1.499, 8.225, 9.837], [7.072, 1.73, 4.215], [4.134, 11.153, 0.842]], "O": [[8.874, 7.244, 11.087], [6.587, 6.975, 9.163], [0.549, 3.968, 5.576], [5.329, 5.825, 6.969], [4.461, 4.39, 4.703], [3.564, 2.207, 9.364], [7.62, 4.93, 11.09], [11.037, 1.0, 2.974], [8.245, 9.085, 8.737], [0.376, 6.47, 6.996], [1.24, 3.098, 0.071], [11.157, 7.998, 1.157], [5.992, 3.649, 9.616], [3.175, 11.141, 9.156], [10.302, 8.763, 6.468], [8.472, 3.92, 8.674], [1.443, 6.072, 1.635], [6.135, 8.323, 6.888], [1.249, 1.158, 9.892], [9.443, 2.713, 1.728], [8.576, 9.728, 4.783], [0.461, 8.783, 8.565], [0.964, 6.69, 10.509], [10.009, 10.038, 11.332], [1.1, 6.308, 4.272], [4.225, 9.714, 11.466], [3.506, 6.27, 3.16], [6.262, 10.24, 3.558], [5.677, 0.211, 1.436], [8.529, 9.747, 2.223], [4.533, 3.367, 7.066], [9.698, 4.966, 5.867], [10.985, 3.006, 9.613], [8.242, 2.457, 10.737], [5.653, 9.94, 9.069], [0.278, 3.511, 2.613], [5.429, 1.094, 3.994], [3.2, 3.772, 2.322], [8.153, 0.281, 0.574], [1.939, 1.32, 2.262], [3.775, 10.832, 2.584], [7.273, 3.112, 3.201], [7.874, 6.392, 6.896], [7.365, 5.338, 4.524], [1.316, 11.05, 4.087], [7.187, 9.255, 11.314], [8.819, 1.135, 8.353], [10.818, 1.265, 11.523], [8.206, 5.493, 2.067], [5.635, 4.953, 2.463], [1.966, 8.406, 3.007], [7.426, 2.078, 5.904], [3.286, 0.768, 11.534], [1.507, 8.855, 5.851], [8.143, 0.469, 3.619], [5.963, 1.23, 8.243], [10.984, 8.987, 3.923], [9.982, 2.961, 4.308], [10.416, 2.64, 6.896], [3.183, 8.271, 9.318], [1.283, 9.49, 11.026], [9.171, 7.195, 4.662], [0.575, 10.676, 1.648], [2.841, 5.388, 6.493], [7.229, 10.954, 6.772], [10.512, 5.315, 0.455]], "Si": [[4.316, 4.76, 6.283], [7.139, 4.723, 3.038], [7.878, 10.453, 3.538], [10.56, 3.639, 5.655], [0.286, 2.173, 10.691], [7.555, 3.74, 10.024], [2.837, 0.9, 9.97], [10.584, 2.549, 2.877], [8.511, 5.971, 5.477], [0.838, 0.225, 2.739], [5.273, 11.406, 2.999], [1.988, 6.782, 2.999], [6.452, 6.842, 7.508], [4.177, 4.8, 3.146], [9.767, 8.664, 4.938]]}}, "run_times": ["melt and quench on the learned potential PET-MAD-S 1.6 (with VASP's single points, to correct its pressure), 6 runs (99 to 102 atoms): 5,600 to 10,255 s each on 4 vCPUs (AMD EPYC).", "r²SCAN+rVV10 relaxation in VASP, 6 runs (99 to 102 atoms): 1,015 to 1,703 s each on 16 vCPUs (AMD EPYC).", "r²SCAN response to a field in VASP, 4 runs (99 to 102 atoms): 1,238 to 4,645 s each on 16 vCPUs (AMD EPYC, Intel Xeon).", "r²SCAN+rVV10 force constants in VASP, 4 runs (99 to 102 atoms): 1,133 to 1,757 s each on 16 vCPUs (AMD EPYC, Intel Xeon).", "r²SCAN+rVV10 elastic constants in VASP, 6 runs (99 to 102 atoms): 2,015 to 5,073 s each on 16 vCPUs (AMD EPYC, Intel Xeon).", "HSE06 levels in VASP, 4 runs (99 to 102 atoms): 249 to 326 s each on 16 vCPUs (AMD EPYC).", "r²SCAN optical spectrum in VASP, 4 runs (99 to 102 atoms): 553 to 929 s each on 16 vCPUs (AMD EPYC, Intel Xeon).", "r²SCAN response to a field in VASP (again, by damped steps, as the Born charges had missed their sum rule) (99 atoms): 3,111 s on 16 vCPUs (AMD EPYC)."]}